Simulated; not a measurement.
{"conductor": "Re (hcp)", "space_group": "P6_3/mmc (194)", "shape": "a free-standing wire along [0001]", "atoms_in_the_bare_cut's_repeat": "Re24", "nominal_diameter_nm_at_r²SCAN's_lattice": 1.0, "series": ["The wires of Re (hcp) along [0001]"], "about": "The ballistic conductance counts the channels that are open along the current, with the atoms at rest. It's the most that this perfect periodic structure could pass, with ideal contacts, and isn't a resistivity: a real line conducts far less once it's longer than a mean free path, and roughness can scatter its surface's states most.", "method": "Plane-wave PAW DFT in VASP, in r²SCAN, PBEsol, RPBE and PBEsol+SOC, at 450 eV, with the datasets Re, about 11 Å of vacuum and no dipole correction. The structure is r²SCAN's, and in PBEsol and RPBE it's scaled evenly to that method's own bulk volume, without being relaxed again. PBEsol+SOC adds spin–orbit coupling to PBEsol's converged potential, without further self-consistency. The self-consistent run, which gives the work function, has a Gaussian smearing of 0.06 eV, and k-points that span 60 Å or more. In its fixed potential we took the bands and their slopes at 45 k-points in r²SCAN, on a mesh that is 3 times as fine near the Fermi level. Our own script then continued each level linearly across its cell of that mesh, found the chemical potential at 300 K, and averaged the number of open channels over the electrons' energies. The bulk's values are calculated likewise, along the same direction. The nominal diameter and cross-section are those of a cylinder that holds the conductor's atoms at the bulk's mean volume for an atom. The excess energy is at 0 K, over as much of the bulk crystal as its atoms make. 1 fΩ m² is 10⁻¹⁵ Ω m², and one quantum is 77.5 µS.", "structure_found_by": "Of the round cuts of about this diameter through the crystal, we took the one that breaks the fewest bonds for its girth, by a count of bonds and not by DFT. It keeps r²SCAN's bulk lattice along its axis, in the shortest repeat. PBEsol relaxed all its atoms, both as cut and from a shaken start with no symmetry. The shaken one ended no lower, to within 8 meV, so r²SCAN then relaxed the other. Longer repeats and other packings weren't searched, so it needn't be the lowest form, and a real wire might reconstruct or break up. r²SCAN's relaxation has 0.1 eV of smearing, and k-points that span 80 Å or more. With those it also tried a start with parallel moments and one with mixed signs. No moment of 0.1 μB stayed that lowers the cell by 3 meV, so the final runs start with no spin. r²SCAN was also searched again with its final run's settings, from parallel and mixed moments, and the lowest settled state is taken if it's over 3 meV lower, in that method alone and with no further relaxation.", "tests": "Our sums gave free electrons' exact conductance within 1% in one, two and three dimensions, but they can miscount at a node or a small gap, usually upwards, unless the mesh there is very fine. Several metals' bulk conductances are within about 1% of those that a second code, our DFT code, gave by another method, and CoSi's and CuAl2's within 3%. A finer mesh moved most tested bulks' by at most about 1%. In six wires, of Cu, Ru, Mo, NiAl, CoSi and NbAs, a cutoff of 600 eV, 5 Å more vacuum or denser k-points in the self-consistent run moved r²SCAN's conductance by at most 1.3%, its excess energy by 0.2% and its work function by 0.09 eV (2%). Two other settings matter more. ", "lab_check": "The conductance hasn't been checked against measurements. The work functions missed our check, on 24 clean faces of ten elements, in films of 1.5 nm or more, against Derry, Kern and Worth's recommended values (as arXiv:1902.07811 quotes them). On average r²SCAN's were 0.28 eV (5.9%) off, PBEsol's 0.20 eV (4.2%) and RPBE's 0.41 eV (8.7%), mostly too low, where our mark was 5%. Their changes between faces were 38 to 43% off, against a mark of 35%, though about 89% had the right sign.", "results": {"r²SCAN": {"ballistic_conductance_along": {"[0001]": {"in_quanta_of_2e2_over_h": 9.22, "per_area_of_the_cross_section_per_fOhm_m2": 0.903, "the_bulk's_per_fOhm_m2": 1.51, "over_the_bulk's": 0.598, "quanta_with_the_chemical_potential_shifted_by_eV": {"-0.2": 11.4, "-0.1": 11.5, "+0.1": 13.0, "+0.2": 9.47}, "conductivity_over_the_bulk's_if_all_states_had_one_lifetime": 0.405}}, "density_of_states_at_the_chemical_potential_per_eV_and_atom_of_the_conductor": 0.79, "the_bulk's_density_of_states": 0.708, "work_function_eV": 4.46, "excess_energy_eV_per_atom": 1.227, "excess_energy_per_nominal_surface_J_m2": 3.36}, "PBEsol": {"lengths_scaled_by": 0.9967, "ballistic_conductance_along": {"[0001]": {"in_quanta_of_2e2_over_h": 10.1, "per_area_of_the_cross_section_per_fOhm_m2": 1.0, "the_bulk's_per_fOhm_m2": 1.54, "over_the_bulk's": 0.652, "quanta_with_the_chemical_potential_shifted_by_eV": {"-0.2": 12.2, "-0.1": 12.4, "+0.1": 12.6, "+0.2": 10.1}, "conductivity_over_the_bulk's_if_all_states_had_one_lifetime": 0.411}}, "density_of_states_at_the_chemical_potential_per_eV_and_atom_of_the_conductor": 1.24, "the_bulk's_density_of_states": 0.742, "work_function_eV": 4.54, "excess_energy_eV_per_atom": 1.293, "excess_energy_per_nominal_surface_J_m2": 3.56}, "RPBE": {"lengths_scaled_by": 1.0086, "ballistic_conductance_along": {"[0001]": {"in_quanta_of_2e2_over_h": 9.6, "per_area_of_the_cross_section_per_fOhm_m2": 0.925, "the_bulk's_per_fOhm_m2": 1.49, "over_the_bulk's": 0.62, "quanta_with_the_chemical_potential_shifted_by_eV": {"-0.2": 11.3, "-0.1": 11.9, "+0.1": 12.6, "+0.2": 9.49}, "conductivity_over_the_bulk's_if_all_states_had_one_lifetime": 0.405}}, "density_of_states_at_the_chemical_potential_per_eV_and_atom_of_the_conductor": 1.12, "the_bulk's_density_of_states": 0.775, "work_function_eV": 4.32, "excess_energy_eV_per_atom": 1.095, "excess_energy_per_nominal_surface_J_m2": 2.94}, "PBEsol+SOC": {"lengths_scaled_by": 0.9967, "ballistic_conductance_along": {"[0001]": {"in_quanta_of_2e2_over_h": 9.09, "per_area_of_the_cross_section_per_fOhm_m2": 0.896, "the_bulk's_per_fOhm_m2": 0.994, "over_the_bulk's": 0.901, "quanta_with_the_chemical_potential_shifted_by_eV": {"-0.2": 7.44, "-0.1": 9.64, "+0.1": 9.35, "+0.2": 9.32}, "conductivity_over_the_bulk's_if_all_states_had_one_lifetime": 0.44}}, "density_of_states_at_the_chemical_potential_per_eV_and_atom_of_the_conductor": 1.26, "the_bulk's_density_of_states": 0.667}}, "agreement_on_the_conductance_per_area": {"[0001]": {"range_across_methods_as_percent_of_their_mean": 11, "it_is": "below the bulk's in every method"}}, "inside_the_wire": {"about": "In r²SCAN. The shares of the conductance along [0001] weigh each state by its projections on the atoms' spheres, which favour d orbitals.", "a_bond_joins_atoms_of_the_ideal_cut_within_A": 3.29, "percent_of_the_bulk's_bonds_lost": 25, "mean_change_in_a_bond's_length_percent": -1.9, "widest_distance_across_between_nuclei_A": 8.1, "percent_of_atoms_that_lost_a_bond": 75, "percent_of_the_conductance_on_those": 81}, "structure_in_r²SCAN": {"repeat_A": [[4.462, 0.0, 0.0]], "currents'_directions": {"[0001]": [1.0, 0.0, 0.0]}, "atoms_A": [["Re", 3.346, 3.448, 9.21], ["Re", 1.115, 4.85, 10.02], ["Re", 3.346, 6.252, 9.21], ["Re", 1.115, 3.448, 7.591], ["Re", 3.346, 4.85, 6.781], ["Re", 1.115, 6.252, 7.591], ["Re", 1.115, 2.103, 9.986], ["Re", 3.347, 4.85, 11.572], ["Re", 3.347, 7.597, 6.814], ["Re", 1.115, 7.597, 9.986], ["Re", 3.347, 2.103, 6.814], ["Re", 1.115, 4.85, 5.228], ["Re", 3.346, 0.845, 9.065], ["Re", 3.346, 2.272, 11.537], ["Re", 1.115, 3.422, 12.201], ["Re", 1.115, 0.845, 7.736], ["Re", 3.346, 8.855, 9.065], ["Re", 1.115, 6.278, 12.201], ["Re", 1.115, 8.855, 7.736], ["Re", 3.346, 7.428, 11.537], ["Re", 3.346, 6.278, 4.6], ["Re", 1.115, 7.428, 5.264], ["Re", 1.115, 2.272, 5.264], ["Re", 3.346, 3.422, 4.6]]}, "run_times": ["r²SCAN relaxation of a bulk crystal, in VASP, 2 runs (2 atoms): 23 to 32 s each on 16 vCPUs (AMD EPYC).", "r²SCAN bands of a bulk crystal, in VASP (2 atoms): 216 s on 16 vCPUs (AMD EPYC).", "PBEsol relaxation of a bulk crystal, in VASP, 2 runs (2 atoms): 10 to 29 s each on 16 vCPUs (AMD EPYC).", "PBEsol bands of a bulk crystal, in VASP (2 atoms): 91 s on 16 vCPUs (Intel Xeon).", "RPBE relaxation of a bulk crystal, in VASP, 2 runs (2 atoms): 10 to 31 s each on 16 vCPUs (AMD EPYC, Intel Xeon).", "RPBE bands of a bulk crystal, in VASP (2 atoms): 67 s on 16 vCPUs (AMD EPYC).", "PBEsol bands with spin–orbit coupling of a bulk crystal, in VASP (2 atoms): 320 s on 16 vCPUs (Intel Xeon).", "PBEsol relaxation of a wire, in VASP, 2 runs (24 atoms): 250 to 1,175 s each on 32 vCPUs (AMD EPYC, Intel Xeon).", "r²SCAN relaxation of a wire, in VASP (24 atoms): 666 s on 32 vCPUs (AMD EPYC).", "r²SCAN single point of a wire, in VASP, 4 runs (24 atoms): 952 to 2,476 s each on 32 vCPUs (AMD EPYC, Intel Xeon).", "r²SCAN bands of a wire, in VASP (24 atoms): 2,301 s on 32 vCPUs (AMD EPYC).", "r²SCAN single point of a bulk crystal, in VASP (2 atoms): 29 s on 16 vCPUs (AMD EPYC).", "PBEsol bands of a wire, in VASP (24 atoms): 1,553 s on 32 vCPUs (AMD EPYC).", "PBEsol single point of a bulk crystal, in VASP (2 atoms): 17 s on 16 vCPUs (AMD EPYC).", "RPBE bands of a wire, in VASP (24 atoms): 1,825 s on 32 vCPUs (Intel Xeon).", "RPBE single point of a bulk crystal, in VASP (2 atoms): 21 s on 16 vCPUs (Intel Xeon).", "PBEsol bands with spin–orbit coupling of a wire, in VASP (24 atoms): 6,383 s on 32 vCPUs (Intel Xeon)."]}